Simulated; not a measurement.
{"material": "amorphous Si₇₆B₂₄ oxynitride with 12% N", "nominal_atomic_percent": {"B": 8.65, "N": 7.67, "O": 56.27, "Si": 27.4}, "how_its_cells_were_made": "The learned potential PET-MAD-S 1.6 cooled 6 melts of about 98 atoms (starting temperature 4400 to 4500 K) at 120 K/ps, with its pressure corrected to DFT's, to 45% of their starting temperature, and then to 300 K in a few ps. VASP, in r²SCAN+rVV10 without spin, then relaxed each glass's atoms and volume at 0 K. Springs kept the hot anions from pairing. So fast a quench leaves more disorder than a real glass has, and the composition may really crystallise or unmix.", "cell": "Number 5 of 6. One cell's values scatter about the glass's.", "atoms_in_the_cell": {"B": 8, "N": 8, "O": 56, "Si": 28}, "structure": {"method": "A learned potential's quench, last relaxed in r²SCAN+rVV10 by our DFT code.", "cubic_cell_side_angstrom": 11.18, "positions_angstrom": {"B": [[10.96, 8.98, 5.22], [4.88, 6.92, 3.37], [6.27, 10.81, 5.73], [4.34, 8.44, 1.42], [5.85, 10.17, 1.51], [6.79, 6.62, 1.92], [1.2, 9.48, 3.19], [6.14, 3.41, 5.25]], "N": [[10.61, 11.04, 0.39], [2.7, 4.93, 6.09], [0.65, 9.91, 4.46], [6.36, 0.08, 2.38], [4.01, 1.07, 8.05], [10.61, 7.62, 4.75], [1.51, 5.86, 4.16], [8.12, 7.16, 2.09]], "O": [[9.5, 5.28, 6.35], [1.39, 8.16, 2.93], [0.38, 3.51, 5.22], [1.46, 1.21, 3.63], [10.82, 2.97, 7.7], [7.12, 3.86, 11.01], [2.6, 2.61, 9.94], [7.06, 0.75, 6.13], [4.14, 3.76, 8.23], [8.04, 7.32, 5.79], [6.0, 6.23, 2.97], [6.78, 9.28, 1.01], [10.79, 6.46, 2.22], [9.17, 7.81, 8.05], [5.74, 2.72, 1.68], [4.03, 7.5, 0.46], [10.32, 9.78, 9.1], [7.18, 4.08, 5.77], [2.1, 0.29, 11.1], [6.86, 10.04, 4.71], [4.51, 8.06, 2.72], [9.2, 2.42, 5.64], [9.02, 4.7, 1.43], [2.63, 3.48, 3.79], [4.17, 1.42, 3.37], [6.59, 2.39, 4.24], [0.4, 2.31, 0.13], [8.54, 0.71, 3.88], [2.64, 2.32, 1.45], [4.89, 3.49, 5.64], [3.56, 7.63, 8.28], [10.46, 9.44, 6.42], [9.72, 1.48, 9.54], [0.74, 9.05, 11.12], [5.25, 6.3, 9.57], [4.2, 6.5, 4.45], [5.06, 10.51, 6.21], [0.83, 8.06, 8.01], [5.1, 2.38, 10.27], [2.72, 9.91, 7.52], [9.6, 4.01, 10.07], [8.68, 9.68, 2.65], [2.43, 7.79, 5.95], [4.56, 9.81, 1.21], [6.32, 7.96, 7.79], [0.19, 1.0, 5.97], [9.09, 5.55, 3.93], [1.58, 10.33, 2.19], [2.73, 0.34, 5.63], [4.62, 4.72, 0.35], [9.03, 2.2, 0.74], [4.99, 5.85, 6.97], [7.55, 5.76, 7.89], [6.41, 6.54, 0.64], [8.32, 3.29, 7.96], [9.21, 8.7, 0.12]], "Si": [[9.34, 6.5, 5.23], [2.78, 6.42, 5.2], [9.27, 5.96, 2.37], [10.42, 9.58, 10.69], [5.65, 1.6, 2.81], [3.97, 2.33, 9.04], [10.77, 2.47, 6.15], [7.97, 1.58, 5.09], [8.16, 4.57, 7.0], [1.97, 1.92, 0.03], [1.27, 0.29, 4.97], [10.22, 1.43, 11.11], [4.16, 4.45, 6.8], [9.65, 2.94, 8.83], [8.67, 3.71, 0.22], [5.61, 3.41, 0.2], [2.36, 8.37, 7.48], [7.76, 7.3, 7.4], [8.25, 8.7, 1.41], [7.63, 10.64, 3.4], [2.69, 2.06, 3.04], [4.97, 6.25, 11.13], [1.72, 4.3, 4.82], [0.47, 6.97, 3.5], [5.03, 6.98, 8.14], [10.51, 8.73, 7.88], [3.67, 11.14, 6.95], [1.09, 10.48, 0.67]]}}, "density": {"method": "The volume that VASP's r²SCAN+rVV10 gave after the learned potential's quench.", "known_error": "It was 4% from the measured density (root mean square) in 45 oxide glasses and dense films.", "g_per_cm3": 2.24}, "thermal_conductivity": {"method": "Calculated by the harmonic theory of Allen and Feldman, in r²SCAN+rVV10 without spin, by our plane-wave PAW DFT code. That relaxed the cell's atoms again at its volume, to 0.003 eV/Å, and found its force constants by perturbation theory, at 500 eV and Γ. They were interpolated to 4×4×4 wavevectors, with the long-ranged forces of the Born charges. A mode's diffusivity sums its couplings to the others by the heat flux, and we gave that sum's delta function a Gaussian's standard deviation of 1.7 meV, which is four spacings of the lower half of the modes. The modes have Bose–Einstein statistics, and the structure is frozen at every temperature. Anharmonicity, the long free paths of sound waves, any electrons' heat and a film's interfaces are left out.", "known_error": "It usually reads low, and it failed its check on films. For about 55 bulk oxide glasses at room temperature, it gave a median 0.8 of the measured value, and 0.65 to 1.1 for eight in ten. About a quarter of those were measured as diffusivities, which we multiplied by our own heat capacities. For 19 oxide and nitride films the median was 0.8 too, but that range was 0.5 to 1.6, and it predicted the changes between one laboratory's films no better than assuming none. In–Zn and In–Ga–Zn oxides read 0.45 to 0.75, and no oxide of Hf or Zr could be checked. Other temperatures are nearly unchecked, and the cold values can be much lower still, as Si₃N₄'s was at 100 K.", "at_300_k_w_per_m_k": 0.894, "along_x_y_and_z_at_300_k_w_per_m_k": [0.893, 0.871, 0.918], "by_temperature_w_per_m_k": {"100 K": 0.432, "150 K": 0.607, "200 K": 0.732, "250 K": 0.824, "300 K": 0.894, "400 K": 0.992, "500 K": 1.05, "600 K": 1.09}}, "dielectric_response": {"method": "Perturbation theory in r²SCAN+rVV10 by our DFT code, on a shifted 2×2×2 mesh, with the ions' part from the harmonic modes at Γ. One soft mode can dominate that part in a cell.", "known_error": "These weren't themselves checked against measurements. In 356 oxide cells both constants were a median 2% above those of a method in VASP, whose static constant erred by about 25% against measured oxides. That one was 1.6 to 1.8 times too high for five of nine films with much La or Zr, and only 0.4 to 0.6 of the four highest measured constants, those of Nb₂O₅, SrTa₂O₆, LaLuO₃ and a bismuth borate.", "electronic_dielectric_constant": 2.31, "static_dielectric_constant": 4.09, "mean_born_charges_e": {"B": 2.12, "N": -1.93, "O": -1.63, "Si": 3.2}}, "run_times": ["r²SCAN+rVV10 relaxation, perturbation theory with a field and Allen–Feldman sums in our DFT code (100 atoms): 421 s on 16 vCPUs (AMD EPYC)."]}